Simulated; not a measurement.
{"formula": "FeRh4Cu", "space_group": "P4/mmm", "property": "plasma frequency and Fermi velocity", "method": {"name": "r²SCAN", "program": "The DFT code and BoltzTraP2 26.3.1", "known_error": "In our tests on 28 metals, its plasma frequencies missed the measured ones by 13% in the median and were mostly too high, most of all in the magnets Fe and FeSn, at 1.7 and 2.6 times the measured."}, "notes": ["BoltzTraP2 interpolated the bands from 819 irreducible k-points. The sums over the Fermi surface are at 300 K, without spin–orbit coupling. The plasma frequency is Drude's, unscreened. All electrons are taken to have one mean free path λ, which isn't calculated. Correlations that make electrons heavier are left out.", "These are the figures of the magnetic order that is given, and can change much with that order.", "The remaining notes are on the crystal's structure and ground state.", "r²SCAN puts the magnetic metals Cr, Fe and Co too low in energy beside many of their compounds, so one that has been made can seem unstable, most of all where that element is among its competing phases.", "r²SCAN can give a metal moments that are too large, or that the real one lacks, and can choose the wrong order."], "values": {"plasma_frequency_eV": 4.13, "rms_fermi_velocity_1e5_m_per_s": 2.55, "resistivity_times_mean_free_path_1e-16_ohm_m2": 8.22, "lowest_plasma_frequency_eV": 3.31, "highest_plasma_frequency_eV": 4.49, "resistivity_times_mean_free_path_along_best_axis_1e-16_ohm_m2": 7.36, "resistivity_times_mean_free_path_along_worst_axis_1e-16_ohm_m2": 10.7}, "structure": {"cell": {"a": 2.7, "c": 10.848}, "sites": [["Fe", "1a", 0, 0, 0], ["Rh", "2g", 0, 0, 0.3363], ["Rh", "2h", 0.5, 0.5, 0.1625], ["Cu", "1d", 0.5, 0.5, 0.5]], "relaxed_in": "r²SCAN", "starting_structure": "a calculated one from the Alexandria database"}, "ground_state": {"method": "r²SCAN", "program": "dft", "energy_above_hull_meV_per_atom": 101, "magnetic_order": "antiferromagnetic"}, "notes_on_the_results": {"notes": ["The plasma frequency is 4.49 eV in the ab plane and 3.31 along c, with a root mean square of 4.13. On their own k-mesh, these sums have 1.33 states per eV and atom at the Fermi level.", "The resistivity times λ is 7.36 × 10⁻¹⁶ Ω m² in the ab plane and 10.7 along c, with a harmonic mean of 8.22."]}, "run_times": {"this_property": ["r²SCAN single point with band energies, 9 runs (12 atoms, 784 k-points, spin-polarised): from 14 s (bands at 56 k-points) to 49 s (bands at 320 k-points) on 16 vCPUs, summing to 4.8 min.", "BoltzTraP2, band interpolation and Boltzmann transport, 4 runs (12 atoms, 34 bands): from 6 s (56 irreducible k-points) to 14 s (819 irreducible k-points) on 4 vCPUs, summing to 37 s.", "Together these used 80 vCPU-minutes."]}}